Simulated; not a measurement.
{"formula": "CrPd12In3", "space_group": "P4/mmm", "property": "electric field gradients and quadrupole couplings", "method": {"name": "r²SCAN", "program": "dft", "known_error": "In our tests on 74 crystals, none a known magnet or with a U, 83 quadrupole couplings lay typically 10% from the measured ones, but small ones can be far off, and in four salts with nearly degenerate d orbitals Fe's Mössbauer splittings were mostly 1.6 to 3 times too large."}, "notes": ["Spin–orbit coupling is left out, which can move the gradients at and beside In. In our tests it moved some heavy elements' by next to nothing, and Bi's in Bi₂Se₃ by over half.", "The gradients are those of the magnetic state, whose order, uneven filling of the orbitals or slight distortion can give a site a gradient or an asymmetry that the structure's symmetry forbids. An NQR line leaves out the hyperfine field of that order, which would split it.", "The remaining notes are on the crystal's structure and ground state.", "r²SCAN puts the magnetic metals Cr, Fe and Co too low in energy beside many of their compounds, so one that has been made can seem unstable, most of all where that element is among its competing phases.", "r²SCAN can give a metal moments that are too large, or that the real one lacks, and can choose the wrong order."], "caution": "Some of these results are doubtful; see the notes after them.", "structure": {"cell": {"a": 3.97, "c": 15.89}, "sites": [["Cr", "1a", 0, 0, 0], ["Pd", "1c", 0.5, 0.5, 0], ["Pd", "1d", 0.5, 0.5, 0.5], ["Pd", "2h", 0.5, 0.5, 0.2446], ["Pd", "4i", 0, 0.5, 0.1186], ["Pd", "4i", 0, 0.5, 0.3727], ["In", "1b", 0, 0, 0.5], ["In", "2g", 0, 0, 0.247]], "relaxed_in": "r²SCAN", "starting_structure": "a calculated one from the Alexandria database"}, "values": {"sites": null}, "ground_state": {"method": "r²SCAN", "program": "dft", "energy_above_hull_meV_per_atom": 21, "magnetic_order": "antiferromagnetic"}, "notes_on_the_results": {"notes": ["The gradients are for atoms at rest. Vzz is the tensor's principal value of largest size, in 10²¹ V/m², and η its asymmetry. C_Q is the size of eQVzz/h, for ¹¹⁵In, which has spin 9/2 and Q = +772 mb (Stone, IAEA, INDC(NDS)-0833, 2021). A site's number counts its element's sites in the structure's order. None is given as a value, since a gradient at In didn't settle.", "At In1, Vzz = +0.165 along c and η = 0, so ¹¹⁵In has C_Q = 3.07 MHz and its highest NQR line at 0.512 MHz.", "The gradient at In2 didn't settle, since its Vzz of about +0.18 changes by 0.06 on a coarser mesh of k-points.", "By Löwdin's projections, In1's p orbital along the axis of Vzz holds 0.67 electrons, and the two across it 0.67 each on average. These counts move charge from anions to cations, so they compare only between sites with like neighbours, and to about 0.03 electron. In our tests an imbalance of under 0.2 electron followed the gradient poorly.", "Vzz at other sites: Cr +0.95, Pd1 −3.06, Pd2 −5.25, Pd3 −4.87, Pd4 −4.23, Pd5 −4.20.", "At another element's site that isn't called unsure, a coarser mesh of k-points may change the gradient by up to a quarter, or by 0.04 × 10²¹ V/m² where it is small."]}, "run_times": {"this_property": ["r²SCAN single point with electric field gradients, 2 runs (32 atoms, spin-polarised): 2.8 min (128 k-points) and 3.2 min (243 k-points) on 16 vCPUs (Intel Xeon).", "r²SCAN single point (32 atoms, 324 k-points, spin-polarised): 5.4 min on 16 vCPUs (Intel Xeon).", "Together these used 3.1 vCPU-hours."]}}